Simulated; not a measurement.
{"formula": "Al3O3N", "space_group": "R-3m", "property": "point defect", "of": {"defect": "N vacancy"}, "method": {"name": "r²SCAN supercell at one k-point, searched from several starting structures in PBEsol, corrected for its size, and set against HSE06's band edges", "program": "VASP 6.6.1, with our DFT code for the band edges and the permittivity, and pydefect 0.10.1 for the correction", "known_error": "Seven anion vacancies' levels were 0.6 eV from measured ones on average; formation energies were 0.5 eV off for Schottky and Frenkel pairs, nearly all in halides, and a like calculation of neutral oxygen vacancies was 0.8 eV off."}, "notes": ["Charges from +3 to −3 were calculated, in a supercell of 84 atoms whose images lie 9.8 Å apart. There, at one mean-value k-point, away from Γ, VASP relaxed 16 defect structures with PBEsol, and then, with r²SCAN, the best at each charge that the defect held. A relaxation stops, often at its first step in the second functional, once it is predicted to gain under 4 meV more in the first or 8 meV in the second, and that gain is counted. One that runs out of steps may have up to 50 meV left. The size correction (after Kumagai and Oba) uses a static permittivity of 9.6 to 10.2 by axis.", "The remaining notes are on the crystal's structure and ground state.", "The gap in r²SCAN is typically 20 to 30% too narrow, by our tests."], "caution": "Some of these results are doubtful; see the notes after them.", "structure": {"cell": {"a": 5.617, "c": 13.954}, "sites": [["Al", "3a", 0, 0, 0], ["Al", "6c", 0, 0, 0.3675], ["Al", "9d", 0.5, 0, 0.5], ["O", "18h", 0.1579, 0.8421, 0.0826], ["N", "6c", 0, 0, 0.2376]], "relaxed_in": "r²SCAN", "starting_structure": "a calculated one from the Materials Project"}, "values": {"host_band_gap_eV": 5.85, "stable_charges": [3, 2, 1, 0], "further_charges_may_be_stable": true, "transition_levels": [{"charges": "+3/+2", "above_valence_band_eV": 1.14, "below_conduction_band_eV": 4.71}, {"charges": "+2/+1", "above_valence_band_eV": 1.72, "below_conduction_band_eV": 4.13}, {"charges": "+1/0", "above_valence_band_eV": 5.21, "below_conduction_band_eV": 0.64}], "formation_energy_with_fermi_level_at_valence_band_top_eV": {"+3": -4.6, "+2": -3.46, "+1": -1.74, "0": 3.47, "-1": 9.48, "-2": 15.5, "-3": 21.52}, "formation_energy_with_fermi_level_in_mid_gap_eV": 1.18, "growth_for_these_energies": {"favours_the_defect": "most", "chemical_potentials_from_elements_at_0_K_eV": {"N": -3.26}, "in_equilibrium_with": ["the phases into which the crystal would decompose, in its place", "elemental Al", "solid AlN from the Materials Project"]}, "opposite_growth": {"chemical_potentials_from_elements_at_0_K_eV": {"N": -1.03}, "in_equilibrium_with": ["the phases into which the crystal would decompose, in its place", "N₂ gas at 1000 K and 1 bar"], "adds_to_formation_energy_eV": 2.23}, "unpaired_electrons": {"+3": 0, "+2": 1, "+1": 0, "0": 1}, "capture_of_a_carrier": {"charge_before": 2, "captures": "electron", "zero_phonon_line_eV": 4.13, "relaxation_energy_eV": 1.47, "mean_phonon_energy_meV": 72, "huang_rhys_factor": 20.6, "classical_barrier_to_nonradiative_capture_eV": 1.2, "emission_peak_if_radiative_eV": 2.66, "emission_width_at_300_K_eV": 0.81}}, "ground_state": {"method": "r²SCAN", "program": "our DFT code", "energy_above_hull_meV_per_atom": 57, "magnetic_order": "none"}, "notes_on_the_results": {"notes": ["Aligned by the mean electrostatic potential, HSE06's valence-band top lies 0.78 eV below r²SCAN's, and its conduction-band bottom 0.06 eV above r²SCAN's, whose gap is 5.01 eV with the supercell's settings. Unless it is said below, a deep level stays put while those edges move, so its depth changes by that edge's shift.", "No negative state was found to be stable in the gap (though the crossing (0/−1) lies only 0.15 eV inside the conduction band).", "At a charge of +3, its 4 nearest Al (at first 1.81 to 1.90 Å away) move by 0.2 to 0.6 Å outwards. At a charge of +2, with one unpaired electron, its 4 nearest Al (at first 1.81 to 1.90 Å away) move about 0.2 Å outwards. At a charge of +1, its 4 nearest Al (at first 1.81 to 1.90 Å away) move about 0.05 Å outwards. At a charge of 0, with one unpaired electron and 38% of the atoms' spin on one Al, its 4 nearest Al (at first 1.81 to 1.90 Å away) move by under 0.05 Å on average.", "At a charge of −3 it or the atoms near it can rearrange, but the best such structure that was found misses being stable by 0.49 eV where it comes nearest: its 4 nearest Al (at first 1.81 to 1.90 Å away) move by up to 0.7 Å inwards.", "These energies put the crystal 57 meV per atom above its competing phases of other formulas, so it is taken as level with them, which narrows the chemical potentials' range or fixes them.", "At a charge of +2 the defect can capture an electron from the conduction-band bottom, which frees 4.13 eV. The atoms then move, by 1.7 amu^½ Å in mass-weighted distance, and give 1.47 eV to phonons, so the emission peaks at 2.66 eV. Of that relaxation, 0.40 eV is the correction for the cell's size, mostly for the ions' polarisation beyond it. The motion and its forces are only those within the cell. By the forces that set off that motion, the phonons' mean energy is 72 meV, and so the Huang–Rhys factor is 21. That makes the band 0.76 eV wide at half its height in the cold, and 0.81 eV at 300 K. The two states' parabolas cross 1.2 eV up, which is the classical barrier to capture without light. Any error in HSE06's gap passes into these energies. Stiff modes rule the phonons' mean energy, so the Huang–Rhys factor is a lower bound. In our tests in GaN, this method's emission peaks were 0.15 to 0.9 eV too low.", "With the Fermi level at the valence-band top, O on N's site and a distant vacancy of O together cost 2.1 eV less, so there this vacancy may turn into such a pair.", "N₂ and O₂ are taken as no richer than at 1000 K and 1 bar, and all else is at 0 K. With the Fermi level less than 1.74 eV above the valence-band top its energy is below zero, so it would form until it had pushed the Fermi level back. No growth is in equilibrium with so unstable a crystal. Its own atoms' chemical potentials are on average 0.06 eV higher than those that are used, and one element's may be many times that, which would shift the formation energies, but not the levels.", "The size correction reaches 1.7 eV, so the energy at a charge of +3 and −3 is less sure. HSE06 often makes so wide a gap too narrow, by a few tenths of an eV or, in the widest, by over 2 eV, so levels may lie further from one edge or both than is given, and one just inside the true gap may be missed. The edges' error also passes into the formation energies of charged states, and of those with a shallow or localised carrier.", "Another form of this crystal is 4 meV per atom lower, so this one may be unstable to a distortion that this supercell can't hold."]}, "run_times": {"this_property": ["Our DFT code, r²SCAN single point (14 atoms, 4×4×4 k-mesh): 5 s on 4 vCPUs (AMD EPYC).", "Our DFT code, HSE06 single point (14 atoms, 50 k-points): 9 s on 16 vCPUs (AMD EPYC).", "Our DFT code, r²SCAN single point with band energies (14 atoms, 5×5×5 k-mesh, bands at 4 k-points): 9 s on 4 vCPUs (AMD EPYC).", "Our DFT code, r²SCAN DFPT Γ-point phonons, permittivity and Born charges with their ground state (14 atoms, 4×4×4 k-mesh, further k-points of its own for the field's response): 13 s on 16 vCPUs (AMD EPYC).", "pydefect, finite-size charge corrections, 21 runs: 2 to 6 s each on 4 vCPUs (AMD EPYC), summing to 50 s.", "Its runs, timed or not, include those on the perfect crystal, and any on an element, but not those behind its hull of competing phases."]}}